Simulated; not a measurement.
{"formula": "Na2Ag2ThSe4", "space_group": "C2/m", "property": "orbital make-up of the electronic states", "method": {"name": "r²SCAN+rVV10, with Löwdin's projections of the states", "program": "our DFT code", "known_error": "In our tests on 61 crystals, our DFT code and VASP agreed within 0.05 eV on a centre and 1 point on a share nine times in ten, but another choice of orbitals often changes a share by 10 to 60% of itself, and typically moves a centre by 0.1 eV, or by 0.3 for an early metal's d and 0.7 for a metal's p."}, "notes": ["Our DFT code projects the states on free atoms' orbitals, made orthogonal by Löwdin's method, and our own script averages over energy, so counts and shares are approximate.", "A shell's centre is the mean energy of the middle 80% of its filled states, over all its element's atoms, and its marks are the means around their 10% and 90% points. Its count includes its share of the bonds, so a formally empty shell has one too.", "Energies are from the valence-band top, and states are counted down to −12 eV, or −17 for Th 6d and Se 4p. A shell may have gaps between its marks, so its centre is a mean and needn't be a level. Weight in a distant band can pull a mark far out, and the centre too.", "The shares of the highest filled and the lowest empty state are means over any states that are degenerate with them. Those within 0.3 eV can differ, since a flatter band nearby can outweigh that state.", "In reality the 5f states of Th are much changed by spin–orbit coupling and by correlation, which are left out, so their figures are only a rough guide.", "The rest of the states lies in shells that aren't named, such as most elements' outer s, or in no orbital, as between the atoms. At the lowest empty state it is so large that the named shells are a poor description. Most metals' empty p shells aren't projected on, so their neighbours' counts and shares take in part of that weight.", "The d shell of Th is wide enough to take in part of the neighbours' states, so its weight in the filled states can be too high.", "The f shell of Th is empty in the free atom, so its count is mixed in from other states, and its weight in the filled states depends much on the projection.", "r²SCAN puts the empty f levels of Th too low, so their share of the lowest empty states can be too high.", "These states are calculated without spin–orbit coupling, which would split Se 4p, Th 5f and Th 6d.", "The remaining notes are on the crystal's structure and ground state.", "r²SCAN+rVV10 puts Cu's and Ag's filled d levels too high, so such a compound's gap is typically 0.6 to 1.1 eV too narrow, and can close."], "structure": {"cell": {"a": 15.217, "b": 4.205, "c": 7.728, "beta": 115.9}, "sites": [["Na", "4i", 0.1407, 0, 0.5598], ["Ag", "4i", 0.3167, 0, 0.0123], ["Th", "2a", 0, 0, 0], ["Se", "4i", 0.2124, 0, 0.23], ["Se", "4i", 0.4982, 0, 0.7348]], "relaxed_in": "r²SCAN+rVV10", "starting_structure": "a calculated one from the Alexandria database"}, "values": {"filled_shells": {"Ag 4d": {"electrons_per_atom": 9.8, "centre_eV": -3.93, "lower_mark_eV": -4.8, "upper_mark_eV": -2.0}, "Th 6d": {"electrons_per_atom": 2.4, "centre_eV": null, "lower_mark_eV": null, "upper_mark_eV": -1.5}, "Th 5f": {"electrons_per_atom": 0.6, "centre_eV": -1.44, "lower_mark_eV": -3.4, "upper_mark_eV": -0.7}, "Se 4p": {"electrons_per_atom": 4.8, "centre_eV": -2.37, "lower_mark_eV": -4.5, "upper_mark_eV": -0.8}}, "shares_within_0.3_eV_of_the_valence_band_top_percent": {"Se 4p": 73, "Ag 4d": 20, "Th 6d": 3, "Th 5f": 3, "the rest": 2}, "shares_within_0.3_eV_of_the_conduction_band_bottom_percent": {"Th 6d": 60, "Se 4p": 12, "Th 5f": 5, "Ag 4d": 1, "the rest": 23}, "shares_of_the_highest_filled_state_percent": {"Se 4p": 76, "Ag 4d": 19, "Th 5f": 4, "the rest": 1}, "shares_of_the_lowest_empty_state_percent": {"Th 6d": 33, "Se 4p": 11, "Ag 4d": 1, "the rest": 55}}, "ground_state": {"method": "r²SCAN+rVV10", "program": "our DFT code", "energy_above_hull_meV_per_atom": 34, "magnetic_order": "none"}, "notes_on_the_results": {"notes": ["Part of Th 6d lies far down, among the s bands, which pull its lower mark down to −11.6 eV, and can pull its centre too, which comes out at −3.70 eV, so neither is given as a value."]}, "run_times": {"this_property": ["Our DFT code, r²SCAN+rVV10 single point with density of states (9 atoms, 144 k-points, 1,568-point k-mesh for the density of states): 31 s on 16 vCPUs (AMD EPYC)."]}}